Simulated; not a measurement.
{"formula": "Na3LaMn3O3(AsO4)3", "space_group": "P6_3/m", "property": "band gap", "method": {"name": "HSE06, without phonons or spin–orbit coupling", "program": "dft", "known_error": "In our tests on 44 magnetic insulators of 3d metals, HSE06 missed the measured gap, mostly an edge of absorption, by 0.7 eV on average, and was usually too wide."}, "notes": ["The least direct gap is taken within one spin.", "Excitations within a partly filled d shell can absorb light far below this gap.", "The remaining notes are on the crystal's structure and ground state.", "r²SCAN+U can choose the wrong magnetic order, or give one to a crystal that really has none."], "structure": {"cell": {"a": 11.192, "c": 6.071}, "sites": [["Na", "6h", 0.0981, 0.2591, 0.25], ["La", "2c", "1/3", "2/3", 0.25], ["Mn", "6g", 0.5, 0, 0], ["As", "6h", 0.395, 0.2137, 0.25], ["O", "6h", 0.0846, 0.611, 0.25], ["O", "6h", 0.2257, 0.1506, 0.25], ["O", "6h", 0.4192, 0.0764, 0.25], ["O", "12i", 0.1678, 0.4767, 0.5215]], "relaxed_in": "r²SCAN+U (U = 1.7 eV on Mn)", "starting_structure": "a measured one from the Crystallography Open Database"}, "values": {"band_gap_eV": 3.12, "gap_type": "indirect", "valence_top_at": "K", "conduction_bottom_at": "H", "least_direct_gap_eV": 3.26, "least_direct_gap_at": "H", "sizes_of_the_largest_moments_within_atomic_spheres_μB": {"Mn": 3.33}}, "ground_state": {"method": "r²SCAN+U", "program": "dft", "energy_above_hull_meV_per_atom": 0, "band_gap_eV": 1.61, "magnetic_order": "ferromagnetic"}, "notes_on_the_results": {"notes": ["Both edges belong to the majority spin."]}, "run_times": {"this_property": ["HSE06 single point with band energies (50 atoms, 16 k-points, bands at 3 k-points, spin-polarised): 1.9 min on 32 vCPUs (AMD EPYC)."]}}